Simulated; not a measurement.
{"formula": "K3AuPb4", "space_group": "Pmmn", "property": "Bader charges", "method": {"name": "r²SCAN, with Bader's analysis of the density", "program": "our DFT code", "known_error": "In our tests on over 100 crystals, our DFT code's and VASP's mean charges of an element differed by 0.01 e in the median, and by about 0.3 e at most, in perchlorates, where our DFT code's match a calculation with all the electrons."}, "notes": ["A Bader charge is not an oxidation state: in a salt it's usually smaller, and in an alloy it also counts how the atoms share the space.", "Our own script averages the atoms' charges, and gives any maximum of the density on a bond between two like atoms of a non-metal or metalloid to those atoms.", "The values leave out spin–orbit coupling.", "The remaining notes are on the crystal's structure and ground state.", "Without spin–orbit coupling, the gap in r²SCAN of a compound of Pb, Bi or Po can be far wider than the real one, as it is in PbTe and Bi₂Te₃."], "structure": {"origin_choice": 2, "cell": {"a": 6.978, "b": 12.757, "c": 6.842}, "sites": [["K", "2a", 0.25, 0.25, 0.057], ["K", "4e", 0.25, -0.001, 0.6725], ["Au", "2b", 0.25, 0.75, 0.8158], ["Pb", "4e", 0.25, 0.622, 0.1659], ["Pb", "4f", 0.5136, 0.25, 0.5364]], "relaxed_in": "r²SCAN", "starting_structure": "a calculated one, made by putting other elements into a structure from the Materials Project or the Crystallography Open Database and relaxing it with the learned potential PET-OMat"}, "values": {"mean_charges_e": {"K": 0.77, "Au": -0.81, "Pb": -0.38}, "mean_basin_volumes_Å3": {"K": 25.8, "Au": 35.1, "Pb": 48.0}}, "ground_state": {"method": "r²SCAN", "program": "our DFT code", "energy_above_hull_meV_per_atom": 0, "magnetic_order": "none"}, "run_times": {"this_property": ["Our DFT code, r²SCAN single point with Bader charges (16 atoms, 64 k-points): 59 s on 4 vCPUs (Intel Xeon)."]}}